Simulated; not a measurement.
{"formula": "Hf2TiTe4", "space_group": "C2/m", "property": "magnetic moments under pressure", "method": {"name": "r²SCAN+rVV10, from cells of slightly less and more volume with the shape and atoms relaxed, at 0 K", "program": "dft", "known_error": "In our tests of r²SCAN on three strongly magnetic metals, the net moment's fall with pressure was within 12% of the measured one in two of them, but three times too small in YFe₂, and in 29 crystals whose d ln m/d ln V was 1 or more, another meta-GGA found no magnetic order in half, and typically differed by a factor of two in the rest."}, "notes": ["The values leave out spin–orbit coupling.", "The remaining notes are on the crystal's structure and ground state.", "r²SCAN+rVV10 can give a metal moments that are too large, or that the real one lacks, and can choose the wrong order."], "structure": {"cell": {"a": 14.995, "b": 3.871, "c": 6.999, "beta": 116.77}, "sites": [["Hf", "4i", 0.2518, 0, 0.2913], ["Ti", "2a", 0, 0, 0], ["Te", "4i", 0.106, 0, 0.4452], ["Te", "4i", 0.369, 0, 0.0384]], "relaxed_in": "r²SCAN+rVV10", "starting_structure": "a calculated one from the Alexandria database"}, "values": {"log_moment_slope_with_log_volume": 2.03, "hydrostatic_bulk_modulus_GPa": 57.5}, "ground_state": {"method": "r²SCAN+rVV10", "program": "dft", "energy_above_hull_meV_per_atom": 6, "magnetic_order": "antiferromagnetic"}, "notes_on_the_results": {"notes": ["With 2% less and more volume (steps of 0.02 in ln V), and the shape and atoms relaxed, in the same magnetic order, the pressure changes by +1.21 and −1.09 GPa, which is a bulk modulus of 57.5 GPa. Each 1% of volume changes a by 0.28%, b by 0.46% and c by 0.28%, and the angles too.", "The integral of the spin density's size, which is 0.29 μB per atom, changes by −4.19% when squeezed and by +3.94% when stretched, so d ln m/d ln V is 2.03."]}, "run_times": {"this_property": ["r²SCAN+rVV10 relaxation in a fixed cell, 7 runs (14 atoms, 294 k-points, spin-polarised): from 47 s (3 steps) to 4.6 min (4 steps) on 16 vCPUs, summing to 17 min."]}}